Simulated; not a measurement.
{"property": "XPS core-level shifts at a defect", "host": "silicon", "formula": "Si", "space_group": "Fd-3m", "defect": "C on a site of Si next to an interstitial O", "symbol": "C_Si–O_i(0)", "charge": 0, "series": ["Core-level shifts of C in silicon", "Core-level shifts of O in silicon", "Core-level shifts of the host's atoms around a guest on a site of Si next to an interstitial O in silicon"], "method": "Every value is calculated by DFT, and not measured, in the plane-wave PAW program VASP 6.6.1. The cell has 216 sites, on a lattice from r²SCAN in our DFT code, with one mean-value k-point, a cutoff of 410 eV and the PAW files C, O and Si_GW. The start is the lowest state of this charge in an earlier search of many sites, shapes and spins, in r²SCAN and HSE06. Its relaxation is in the meta-GGA r²SCAN, as a closed shell. That state's bonds, charges and core levels are used to choose at most three atoms, within 5.5 Å of the defect. On that structure, r²SCAN, the screened hybrid HSE06 and the GGA PBEsol give each one's binding energy as the difference of two total energies (ΔSCF), without and with a whole core hole. Its electron leaves the cell, the valence electrons relax, and the atoms and the other core electrons are held. The hole has no spin, and there is no spin–orbit coupling. Such an energy holds a constant of the PAW file, so only its shift is given, from a reference in the same supercell. Our own code aligns each cell with the perfect one by its far atoms' core levels, and takes out the potential of a charged defect's images, as Kumagai and Oba's point charges (Phys. Rev. B 89, 195205) in the crystal's calculated static permittivity. The warm-ups start from neutral atoms' density, which in a charged cell draws a harmless warning from VASP's mixer (BRMIX).", "definitions": "A positive shift is to a higher binding energy. It's that between two peaks of one sample, with one Fermi level, in the limit of few defects. A defect that moves the Fermi level also moves all the peaks together, which isn't counted. A charged defect's own potential is counted, with no screening by free carriers or by a nearby defect of the other sign. The initial-state part is from the Kohn–Sham core level in the ground state, and the screening part is the rest, which is negative where the electrons screen the hole better than at the reference. The final state is the one that an SCF with a closed shell reached, and there are no satellites, widths or intensities. Few atoms lie beside a dilute defect, so a shift doesn't show that its peak could be seen. A small v is a vacancy.", "lab_check": "This method missed its lab check, whose mark was a mean miss of 25%. On 36 shifts of a host's atom with one or two known bonds changed, r²SCAN's mean miss was 0.63 eV, or 56% of the measured shifts' mean size (59% in HSE06 and 52% in PBEsol). Of the 34 that were measured at 0.3 eV or more, it gave 33 the right sign and 1 almost no shift, but it gave the smaller shift of Si–H in silicon the wrong sign. All are lines of O, C, Si, Ge or As, so no metal's line was checked, and none was measured at a lone defect in a bulk crystal. They are of the same bond at a surface, at an interface or in a film, where its strain, screening and charge differ. Our shift was too large in 13 of the 14 where our defect was charged (mostly O–H), and too small in 15 of the 22 where it was neutral. On 6 shifts between two forms of a guest, mostly in heavily doped or implanted samples, r²SCAN's mean miss was 2.55 eV (89%), with every sign right. Most of that miss is from two shifts in SiO₂ between forms of opposite charge, which it made about 2.5 times too large.", "known_error": "In our tests in r²SCAN, a cell about twice as large moved 35 shifts at 16 charged defects by a mean 0.02 eV (1.5% of their mean size) and at most 0.08, and 12 shifts at 6 neutral ones by a mean 0.04 eV (6%) and at most 0.15, at a deep defect in silicon. A cutoff of 600 eV with harder PAW files for the light elements moved 20 shifts by a mean 0.01 eV (0.7%). Like atoms' core levels in the perfect cells differ by up to 0.04 eV, and mostly by under 0.01, so a shift of under 0.1 eV means little. Searching 61 defects again, with three times the random moves, found a lower state at 7 of their 183 stable charges (4%).", "notes": ["With one k-point, atoms that should be alike beside a deep defect in silicon can differ in their places and shifts, and the most shifted of them is the one given. ", "In our tests on a few gas molecules, the frozen core of this PAW file for Si made Si 2p shifts about 10% larger than all-electron ΔSCF's in PySCF with bonds to F or Cl, and about 20% with bonds to O."], "lines": [{"line": "C 1s", "atom": "C1", "which": "the defect's own C", "neighbours_in_r²SCAN": "4 Si at 1.95 to 2.03 Å", "against": "the line of C_Si(0) in the same crystal", "shift_eV": {"r²SCAN": -0.19, "HSE06": -0.2, "PBEsol": -0.18}, "agreement_between_methods": "The three methods agree on the sign. They span 0.02 eV, or 11% of their mean size.", "parts_in_r²SCAN_eV": {"initial_state": -0.28, "screening": 0.09}, "alignment_and_images_included_in_r²SCAN_eV": 0.02, "reference_sites_in_r²SCAN": [{"neighbours": "4 Si at 2.01 to 2.02 Å"}]}, {"line": "O 1s", "atom": "O2", "which": "the defect's own O", "neighbours_in_r²SCAN": "2 Si at 1.61 to 1.63 Å", "against": "the line of O_i(0) in the same crystal", "shift_eV": {"r²SCAN": 0.16, "HSE06": 0.17, "PBEsol": 0.16}, "agreement_between_methods": "The three methods agree on the sign. They span 0.01 eV, or 6% of their mean size.", "parts_in_r²SCAN_eV": {"initial_state": 0.18, "screening": -0.02}, "alignment_and_images_included_in_r²SCAN_eV": -0.03, "reference_sites_in_r²SCAN": [{"neighbours": "2 Si at 1.61 Å"}]}, {"line": "Si 2p", "atom": "Si3", "which": "the Si whose bonds the defect changes most, or one of several such, which is on or near a site of its own, 1.6 Å from the nearest part of the defect", "neighbours_in_r²SCAN": "1 O at 1.61 Å, 1 C at 1.95 Å and 2 Si at 2.39 Å", "against": "the line of Si in the perfect crystal", "shift_eV": {"r²SCAN": 1.21, "HSE06": 1.19, "PBEsol": 1.07}, "agreement_between_methods": "The three methods agree on the sign. They span 0.14 eV, or 12% of their mean size.", "parts_in_r²SCAN_eV": {"initial_state": 0.83, "screening": 0.38}, "alignment_and_images_included_in_r²SCAN_eV": -0.01, "reference_sites_in_r²SCAN": [{"neighbours": "4 Si at 2.36 Å"}]}], "structure_in_r²SCAN": {"shape": "One C lies on a 4-fold site of Si, with 4 Si at 1.95 to 2.03 Å. One O lies between the sites, with 2 Si at 1.61 to 1.63 Å. Those two atoms are 2.76 Å apart. Of the host's other atoms, these have drawn apart: Si–Si from 2.36 to 3.20 Å.", "largest_force_eV_per_Å": 0.02, "triplet_above_the_closed_shell_at_this_structure_and_k_point_eV": 1.09, "nearest_and_most_shifted_atoms": {"columns": "atom, x, y and z (Å from the defect's middle), and initial-state shift (eV; C 1s, O 1s and Si 2p) from its own site in the perfect crystal, or for one of the defect's own atoms from its reference", "rows": ["C1 0.971 0.123 -0.974 -0.28", "O2 -0.971 -0.122 0.974 +0.18", "Si3 -0.086 -1.133 0.084 +0.83", "Si4 -2.053 0.448 2.051 +0.32", "Si5 2.115 -1.007 -2.117 +0.51", "Si6 2.034 1.315 0.276 +0.70", "Si7 -0.278 1.315 -2.036 +0.70", "Si8 -0.542 1.657 3.336 -0.22", "Si9 -3.338 1.656 0.539 -0.22", "Si10 0.948 -2.517 1.740 -0.09", "Si11 -1.743 -2.517 -0.949 -0.09", "Si12 -3.258 -1.157 3.255 -0.13", "Si13 0.827 2.800 1.781 +0.11", "Si14 -1.783 2.800 -0.830 +0.11", "Si15 3.560 0.192 -3.563 -0.03", "Si16 0.883 -2.485 -3.551 +0.02"]}, "references": {"C_Si(0)": "One C lies on a 4-fold site of Si, with 4 Si at 2.01 to 2.02 Å.", "O_i(0)": "One O lies between the sites, with 2 Si at 1.61 Å. Of the host's other atoms, these have drawn apart: Si–Si from 2.36 to 3.21 Å."}, "primitive_cell_Å": ["0.0000 2.7221 -2.7221", "-2.7221 -2.7221 0.0000", "0.0000 2.7221 2.7221"], "supercell_matrix": [[-3, -6, -3], [-3, 0, 3], [-3, 0, -3]], "nearest_image_Å": 16.3}, "run_times": ["r²SCAN relaxation in VASP, with core levels and a triplet's single point (217 atoms): 1,594 s on 16 vCPUs (AMD EPYC).", "r²SCAN relaxation of the perfect cell in VASP, with core levels and Bader charges (216 atoms): 645 s on 16 vCPUs (AMD EPYC).", "r²SCAN relaxation in VASP, with core levels, a triplet's single point and Bader charges, 2 runs (216 to 217 atoms): 1,351 to 2,161 s each on 16 vCPUs (AMD EPYC).", "r²SCAN single point in VASP, and its Bader charges in critic2 (216 atoms): 600 s on 16 vCPUs (AMD EPYC).", "r²SCAN single points without a core hole and with each, in VASP, from a semilocal warm-up, 4 runs (216 to 217 atoms): 970 to 5,557 s each on 16 vCPUs (AMD EPYC, Intel Xeon).", "HSE06 single point without a core hole, in VASP, from a semilocal warm-up, 4 runs (216 to 217 atoms): 1,360 to 2,338 s each on 16 vCPUs (AMD EPYC).", "HSE06 single point with a core hole, in VASP, from a semilocal warm-up, 6 runs (216 to 217 atoms): 1,311 to 2,498 s each on 16 vCPUs (AMD EPYC).", "PBEsol single points without a core hole and with each, in VASP, from a semilocal warm-up, 4 runs (216 to 217 atoms): 415 to 1,780 s each on 16 vCPUs (AMD EPYC).", "PBEsol single point without a core hole, in VASP, from a semilocal warm-up (216 atoms): 205 s on 16 vCPUs (AMD EPYC)."]}